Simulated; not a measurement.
{"formula": "ZnTeO4", "space_group": "P2/c", "property": "relaxed structure and formation energy", "method": {"name": "r²SCAN", "program": "our DFT code", "known_error": "On oxides and halides in our tests, it missed measured formation enthalpies by 0.07 eV per atom and volumes by 1% on average. Its competing phases and elements may have used any of our builds. Put on one zero, their energies agreed within 0.13 meV per atom in nine of ten, but about one magnetic run in fifty ended in another state."}, "notes": ["A learned potential took the relaxation's first steps, and DFT finished it. No distortion of lower symmetry was looked for, except any that an order of spins or orbitals brings, so the crystal may be unstable against one.", "The values with spin–orbit coupling rest on a further run, with no atom moved. All the others leave it out. In our tests on six compounds, our DFT code and VASP differed by 0.01 eV per atom on average in the coupling's effect on the formation energy.", "The hull is built from a list of measured and predicted phases of these elements, in the same method. Most of those were relaxed by a learned potential and then loosely by DFT, which in a few left the potential's cell as it was.", "A label such as O1 counts that element's sites, in the structure's order.", "The formation energy is relative to hcp Zn, trigonal Te and O₂ molecules.", "The gap of an oxide of Zn, Cd, In or tetravalent Sn in r²SCAN is often half the real one."], "structure": {"cell": {"a": 4.702, "b": 5.661, "c": 5.042, "beta": 94.15}, "sites": [["Zn", "2e", 0, 0.1541, 0.25], ["Te", "2f", 0.5, 0.6639, 0.25], ["O", "4g", 0.2406, 0.1236, 0.5921], ["O", "4g", 0.2817, 0.3962, 0.0624]], "relaxed_in": "r²SCAN", "before_relaxation": {"source": "a calculated one, made by putting other elements into a structure from the Materials Project or the Crystallography Open Database and relaxing it with the learned potential PET-OMat", "space_group": "P2/c", "cell": {"a": 4.764, "b": 5.753, "c": 5.129, "beta": 94.47}, "sites": [["Zn", "2e", 0, 0.1538, 0.25], ["Te", "2f", 0.5, 0.6624, 0.25], ["O", "4g", 0.2402, 0.1239, 0.5919], ["O", "4g", 0.2811, 0.3961, 0.0612]]}}, "values": {"formation_energy_eV_per_atom": -1.251, "energy_above_hull_meV_per_atom": 0, "cohesive_energy_eV_per_atom": 3.77, "band_gap_eV": 1.49, "gap_is_direct": false, "least_direct_gap_eV": 1.87, "density_g_per_cm3": 6.38, "volume_Å3_per_atom": 11.15, "magnetic_order": "none", "formation_energy_with_spin_orbit_eV_per_atom": -1.24, "band_gap_with_spin_orbit_eV": 1.5, "least_direct_gap_with_spin_orbit_eV": 1.87, "dimensions_of_bonding": 3, "is_polar": false, "nearest_neighbours_Å": {"Te–O": 1.85, "Zn–O": 2.0}, "neighbours": {"Zn": "6 O (2 at 2.00, 2 at 2.12 and 2 at 2.17 Å) [ZnO₆ octahedron, angles 84 to 102°]", "Te": "6 O (2 at 1.85, 2 at 1.97 and 2 at 2.03 Å) [TeO₆ octahedron, angles 77 to 99°]", "O1": "1 Te at 1.85 Å and 2 Zn at 2.00 and 2.12 Å", "O2": "2 Te at 1.97 and 2.03 Å and 1 Zn at 2.17 Å"}, "shortest_distances_of_other_pairs_Å": {"Zn–Zn": 3.07}, "lowest_mixture_of_other_formulas": [{"formula": "Zn3TeO6", "space_group": "C2/c", "share_of_atoms": 0.556, "formation_energy_eV_per_atom": -1.472, "structure_is_by_analogy": true}, {"formula": "TeO3", "space_group": "R-3c", "share_of_atoms": 0.444, "formation_energy_eV_per_atom": -0.932, "structure_is_from": "the Materials Project"}], "energy_above_that_mixture_meV_per_atom": -19}, "notes_on_the_results": {"notes": ["Through its 6 O, Zn shares edges with 2 Zn, and corners with 8 Te. Through its 6 O, Te shares edges with 2 Te, and corners with 8 Zn.", "Another structure of this formula, one built by analogy with a form of CuTeO₄, in space group Pbcn, lies 4 meV per atom below the crystal, which counts as a tie, and has nearly the same volume.", "The relaxed crystal is itself among the listed phases, one built by analogy with a form of MgTeO₄.", "No moments survive from a start with parallel spins.", "The band gap is indirect, from the zone-boundary point k = (0.5, 0, 0) to Γ. The least direct gap lies at Γ. Here k is in the reciprocal axes of the conventional cell."]}, "run_times": {"relaxation_and_ground_state": ["Our DFT code, r²SCAN single point, 3 runs (12 atoms): from 6 s (48 k-points) to 34 s (300 k-points) on 4 vCPUs, summing to 57 s.", "Our DFT code, r²SCAN relaxation (12 atoms, 72 k-points, 6 steps): 17 s on 4 vCPUs (Intel Xeon 6975P-C).", "Our DFT code, r²SCAN single point with band energies (12 atoms, 72 k-points, bands at 148 k-points): 6 s on 16 vCPUs (AMD EPYC).", "Our DFT code, r²SCAN single point with band energies, 2 runs (12 atoms, 72 k-points): 8 s (bands at 10 k-points) and 10 s (bands at 20 k-points) on 4 vCPUs (AMD EPYC).", "Our DFT code, r²SCAN+SOC single point with band energies (12 atoms, 48 k-points, bands at 14 k-points): 7 s on 16 vCPUs (AMD EPYC).", "Together these used 9.6 vCPU-minutes."]}}